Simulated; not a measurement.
{"series": "A molecule breaks one of a surface atom's bonds (the etchant: H₂O; the surface: 4H-SiC(0001), with one H on each top Si atom; the site: 1; the bond: to H; the atom's end groups: H; the atom's bonds to the solid: 3)", "what_changes": "the proton's relay", "about": "These values are gathered from the members' own records, and the series may have further members that aren't given here. A pair of members is compared in the methods that have both. The methods disagree on it if two put it in opposite orders, each by more than any stated margin, and it's otherwise too close to tell if one is within that margin. Signs are counted likewise. A percentage is null where the mean size is within the margin. Agreement between methods doesn't show that they're right.", "quantities": [{"quantity": "the barrier from the lowest earlier minimum on the surface to the saddle, in eV", "methods_and_checks": ["Plane-wave PAW DFT on slabs in VASP 6.6.1, with no zero-point terms. A learned potential proposed the structures, r²SCAN+rVV10 converged them, and any other method is a single point on those. Where 17 saddles from the same search were set against experiments, mostly for small molecules on silicon and metals, r²SCAN+rVV10's energy from the gas was off by 0.38 eV on average (70% of their mean size), and too low in 16. Against seven measured activation energies of eliminations from silanes, halodisilanes and germanes in the gas, r²SCAN+rVV10 with zero-point terms was off by 0.18 eV on average (8%), and missed our mark on the changes between like reactions (0.28 eV off, or about 100% of their mean size). On those molecules ωB97M-V (7%) and CCSD(T) (5%) met our marks. The highest step of one atom's removal didn't predict the measured activation energies of eight whole etches of Si and SiO₂, and missed our mark. Three of those, all by halogens or their atoms, had a stage for which no path to a stable product was found, and the other five were off by 0.8 eV on average (about 80%). These checks, and any counts of repeated searches, are from calculations in our DFT code, another code. The quickest 26 of 28 steps that were searched afresh in both codes had the same sort of outcome, though in one a search found only a part of the path. Their r²SCAN+rVV10 barriers and other energies differed by a mean 0.018 eV (under 2%), and by at most 0.05 eV but for two reaction energies (0.13 and 0.28 eV), whose searches probably found different products. The other 2 weren't compared. RPBE has no dispersion term, so can put a state that dispersion binds, as it does a large adsorbed molecule, far too high. The methods' agreement is therefore also counted without it. A value “on a cluster” is a hybrid's on the slab, corrected to the named method on a cluster that is cut from it, and so isn't independent of that hybrid's."], "members": [{"member": "H₂O", "note": "Its own record lists a doubt.", "r²SCAN+rVV10": 1.24, "CCSD(T) on a cluster": 1.58, "HSE06-D3(BJ)": 1.34, "rev-vdW-DF2": 1.28, "RPBE": 1.85, "ωB97M-V on a cluster": 1.48}, {"member": "none", "note": "Its own record lists a doubt.", "r²SCAN+rVV10": 1.62, "CCSD(T) on a cluster": 1.82, "HSE06-D3(BJ)": 1.66, "rev-vdW-DF2": 1.6, "RPBE": 2.0, "ωB97M-V on a cluster": 1.71}], "agreement": {"margin": 0.03, "all methods but CCSD(T) on a cluster and RPBE and ωB97M-V on a cluster": {"on_each_member's_sign": {"agree": 2, "disagree": 0}, "on_each_pair's_order": {"agree": 1, "disagree": 0}}, "all methods": {"on_each_member's_sign": {"agree": 2, "disagree": 0}, "on_each_pair's_order": {"agree": 1, "disagree": 0}}, "HSE06-D3(BJ) against r²SCAN+rVV10": {"on_each_member's_sign": {"agree": 2, "disagree": 0}, "on_each_pair's_order": {"agree": 1, "disagree": 0}, "mean_difference": 0.07, "mean_absolute_difference_as_percent_of_the_mean_size": 4.9, "mean_absolute_difference_in_changes_between_members_as_percent_of_their_mean_size": 15.8}, "rev-vdW-DF2 against r²SCAN+rVV10": {"on_each_member's_sign": {"agree": 2, "disagree": 0}, "on_each_pair's_order": {"agree": 1, "disagree": 0}, "mean_difference": 0.01, "mean_absolute_difference_as_percent_of_the_mean_size": 2.1, "mean_absolute_difference_in_changes_between_members_as_percent_of_their_mean_size": 15.8}, "CCSD(T) on a cluster against r²SCAN+rVV10": {"on_each_member's_sign": {"agree": 2, "disagree": 0}, "on_each_pair's_order": {"agree": 1, "disagree": 0}, "mean_difference": 0.27, "mean_absolute_difference_as_percent_of_the_mean_size": 18.9, "mean_absolute_difference_in_changes_between_members_as_percent_of_their_mean_size": 36.8}, "RPBE against r²SCAN+rVV10": {"on_each_member's_sign": {"agree": 2, "disagree": 0}, "on_each_pair's_order": {"agree": 1, "disagree": 0}, "mean_difference": 0.495, "mean_absolute_difference_as_percent_of_the_mean_size": 34.6, "mean_absolute_difference_in_changes_between_members_as_percent_of_their_mean_size": 60.5}, "ωB97M-V on a cluster against r²SCAN+rVV10": {"on_each_member's_sign": {"agree": 2, "disagree": 0}, "on_each_pair's_order": {"agree": 1, "disagree": 0}, "mean_difference": 0.165, "mean_absolute_difference_as_percent_of_the_mean_size": 11.5, "mean_absolute_difference_in_changes_between_members_as_percent_of_their_mean_size": 39.5}}}, {"quantity": "the largest rise on the whole way from the reactants to the products, any desorption included, in eV", "methods_and_checks": ["Plane-wave PAW DFT on slabs in VASP 6.6.1, with no zero-point terms. A learned potential proposed the structures, r²SCAN+rVV10 converged them, and any other method is a single point on those. Where 17 saddles from the same search were set against experiments, mostly for small molecules on silicon and metals, r²SCAN+rVV10's energy from the gas was off by 0.38 eV on average (70% of their mean size), and too low in 16. Against seven measured activation energies of eliminations from silanes, halodisilanes and germanes in the gas, r²SCAN+rVV10 with zero-point terms was off by 0.18 eV on average (8%), and missed our mark on the changes between like reactions (0.28 eV off, or about 100% of their mean size). On those molecules ωB97M-V (7%) and CCSD(T) (5%) met our marks. The highest step of one atom's removal didn't predict the measured activation energies of eight whole etches of Si and SiO₂, and missed our mark. Three of those, all by halogens or their atoms, had a stage for which no path to a stable product was found, and the other five were off by 0.8 eV on average (about 80%). These checks, and any counts of repeated searches, are from calculations in our DFT code, another code. The quickest 26 of 28 steps that were searched afresh in both codes had the same sort of outcome, though in one a search found only a part of the path. Their r²SCAN+rVV10 barriers and other energies differed by a mean 0.018 eV (under 2%), and by at most 0.05 eV but for two reaction energies (0.13 and 0.28 eV), whose searches probably found different products. The other 2 weren't compared. RPBE has no dispersion term, so can put a state that dispersion binds, as it does a large adsorbed molecule, far too high. The methods' agreement is therefore also counted without it. A value “on a cluster” is a hybrid's on the slab, corrected to the named method on a cluster that is cut from it, and so isn't independent of that hybrid's."], "members": [{"member": "H₂O", "note": "Its own record lists a doubt.", "r²SCAN+rVV10": 1.24, "CCSD(T) on a cluster": 1.58, "HSE06-D3(BJ)": 1.34, "rev-vdW-DF2": 1.28, "RPBE": 1.85, "ωB97M-V on a cluster": 1.48}, {"member": "none", "note": "Its own record lists a doubt.", "r²SCAN+rVV10": 1.62, "CCSD(T) on a cluster": 1.82, "HSE06-D3(BJ)": 1.66, "rev-vdW-DF2": 1.6, "RPBE": 2.0, "ωB97M-V on a cluster": 1.71}], "agreement": {"margin": 0.03, "all methods but CCSD(T) on a cluster and RPBE and ωB97M-V on a cluster": {"on_each_member's_sign": {"agree": 2, "disagree": 0}, "on_each_pair's_order": {"agree": 1, "disagree": 0}}, "all methods": {"on_each_member's_sign": {"agree": 2, "disagree": 0}, "on_each_pair's_order": {"agree": 1, "disagree": 0}}, "HSE06-D3(BJ) against r²SCAN+rVV10": {"on_each_member's_sign": {"agree": 2, "disagree": 0}, "on_each_pair's_order": {"agree": 1, "disagree": 0}, "mean_difference": 0.07, "mean_absolute_difference_as_percent_of_the_mean_size": 4.9, "mean_absolute_difference_in_changes_between_members_as_percent_of_their_mean_size": 15.8}, "rev-vdW-DF2 against r²SCAN+rVV10": {"on_each_member's_sign": {"agree": 2, "disagree": 0}, "on_each_pair's_order": {"agree": 1, "disagree": 0}, "mean_difference": 0.01, "mean_absolute_difference_as_percent_of_the_mean_size": 2.1, "mean_absolute_difference_in_changes_between_members_as_percent_of_their_mean_size": 15.8}, "CCSD(T) on a cluster against r²SCAN+rVV10": {"on_each_member's_sign": {"agree": 2, "disagree": 0}, "on_each_pair's_order": {"agree": 1, "disagree": 0}, "mean_difference": 0.27, "mean_absolute_difference_as_percent_of_the_mean_size": 18.9, "mean_absolute_difference_in_changes_between_members_as_percent_of_their_mean_size": 36.8}, "RPBE against r²SCAN+rVV10": {"on_each_member's_sign": {"agree": 2, "disagree": 0}, "on_each_pair's_order": {"agree": 1, "disagree": 0}, "mean_difference": 0.495, "mean_absolute_difference_as_percent_of_the_mean_size": 34.6, "mean_absolute_difference_in_changes_between_members_as_percent_of_their_mean_size": 60.5}, "ωB97M-V on a cluster against r²SCAN+rVV10": {"on_each_member's_sign": {"agree": 2, "disagree": 0}, "on_each_pair's_order": {"agree": 1, "disagree": 0}, "mean_difference": 0.165, "mean_absolute_difference_as_percent_of_the_mean_size": 11.5, "mean_absolute_difference_in_changes_between_members_as_percent_of_their_mean_size": 39.5}}}, {"quantity": "the saddle's energy from the gas, in eV", "methods_and_checks": ["Plane-wave PAW DFT on slabs in VASP 6.6.1, with no zero-point terms. A learned potential proposed the structures, r²SCAN+rVV10 converged them, and any other method is a single point on those. Where 17 saddles from the same search were set against experiments, mostly for small molecules on silicon and metals, r²SCAN+rVV10's energy from the gas was off by 0.38 eV on average (70% of their mean size), and too low in 16. Against seven measured activation energies of eliminations from silanes, halodisilanes and germanes in the gas, r²SCAN+rVV10 with zero-point terms was off by 0.18 eV on average (8%), and missed our mark on the changes between like reactions (0.28 eV off, or about 100% of their mean size). On those molecules ωB97M-V (7%) and CCSD(T) (5%) met our marks. The highest step of one atom's removal didn't predict the measured activation energies of eight whole etches of Si and SiO₂, and missed our mark. Three of those, all by halogens or their atoms, had a stage for which no path to a stable product was found, and the other five were off by 0.8 eV on average (about 80%). These checks, and any counts of repeated searches, are from calculations in our DFT code, another code. The quickest 26 of 28 steps that were searched afresh in both codes had the same sort of outcome, though in one a search found only a part of the path. Their r²SCAN+rVV10 barriers and other energies differed by a mean 0.018 eV (under 2%), and by at most 0.05 eV but for two reaction energies (0.13 and 0.28 eV), whose searches probably found different products. The other 2 weren't compared. RPBE has no dispersion term, so can put a state that dispersion binds, as it does a large adsorbed molecule, far too high. The methods' agreement is therefore also counted without it. A value “on a cluster” is a hybrid's on the slab, corrected to the named method on a cluster that is cut from it, and so isn't independent of that hybrid's."], "members": [{"member": "H₂O", "note": "Its own record lists a doubt.", "r²SCAN+rVV10": 0.77, "CCSD(T) on a cluster": 1.14, "HSE06-D3(BJ)": 0.86, "rev-vdW-DF2": 0.84, "RPBE": 1.75, "ωB97M-V on a cluster": 1.03}, {"member": "none", "note": "Its own record lists a doubt.", "r²SCAN+rVV10": 1.51, "CCSD(T) on a cluster": 1.72, "HSE06-D3(BJ)": 1.54, "rev-vdW-DF2": 1.5, "RPBE": 2.02, "ωB97M-V on a cluster": 1.6}], "agreement": {"margin": 0.03, "all methods but CCSD(T) on a cluster and RPBE and ωB97M-V on a cluster": {"on_each_member's_sign": {"agree": 2, "disagree": 0}, "on_each_pair's_order": {"agree": 1, "disagree": 0}}, "all methods": {"on_each_member's_sign": {"agree": 2, "disagree": 0}, "on_each_pair's_order": {"agree": 1, "disagree": 0}}, "HSE06-D3(BJ) against r²SCAN+rVV10": {"on_each_member's_sign": {"agree": 2, "disagree": 0}, "on_each_pair's_order": {"agree": 1, "disagree": 0}, "mean_difference": 0.06, "mean_absolute_difference_as_percent_of_the_mean_size": 5.3, "mean_absolute_difference_in_changes_between_members_as_percent_of_their_mean_size": 8.1}, "rev-vdW-DF2 against r²SCAN+rVV10": {"on_each_member's_sign": {"agree": 2, "disagree": 0}, "on_each_pair's_order": {"agree": 1, "disagree": 0}, "mean_difference": 0.03, "mean_absolute_difference_as_percent_of_the_mean_size": 3.5, "mean_absolute_difference_in_changes_between_members_as_percent_of_their_mean_size": 10.8}, "CCSD(T) on a cluster against r²SCAN+rVV10": {"on_each_member's_sign": {"agree": 2, "disagree": 0}, "on_each_pair's_order": {"agree": 1, "disagree": 0}, "mean_difference": 0.29, "mean_absolute_difference_as_percent_of_the_mean_size": 25.4, "mean_absolute_difference_in_changes_between_members_as_percent_of_their_mean_size": 21.6}, "RPBE against r²SCAN+rVV10": {"on_each_member's_sign": {"agree": 2, "disagree": 0}, "on_each_pair's_order": {"agree": 1, "disagree": 0}, "mean_difference": 0.745, "mean_absolute_difference_as_percent_of_the_mean_size": 65.4, "mean_absolute_difference_in_changes_between_members_as_percent_of_their_mean_size": 63.5}, "ωB97M-V on a cluster against r²SCAN+rVV10": {"on_each_member's_sign": {"agree": 2, "disagree": 0}, "on_each_pair's_order": {"agree": 1, "disagree": 0}, "mean_difference": 0.175, "mean_absolute_difference_as_percent_of_the_mean_size": 15.4, "mean_absolute_difference_in_changes_between_members_as_percent_of_their_mean_size": 23.0}}}, {"quantity": "the adsorption energy, in eV", "methods_and_checks": ["Plane-wave PAW DFT on slabs in VASP 6.6.1, with no zero-point terms. A learned potential proposed the structures, r²SCAN+rVV10 converged them, and any other method is a single point on those. Where 17 saddles from the same search were set against experiments, mostly for small molecules on silicon and metals, r²SCAN+rVV10's energy from the gas was off by 0.38 eV on average (70% of their mean size), and too low in 16. Against seven measured activation energies of eliminations from silanes, halodisilanes and germanes in the gas, r²SCAN+rVV10 with zero-point terms was off by 0.18 eV on average (8%), and missed our mark on the changes between like reactions (0.28 eV off, or about 100% of their mean size). On those molecules ωB97M-V (7%) and CCSD(T) (5%) met our marks. The highest step of one atom's removal didn't predict the measured activation energies of eight whole etches of Si and SiO₂, and missed our mark. Three of those, all by halogens or their atoms, had a stage for which no path to a stable product was found, and the other five were off by 0.8 eV on average (about 80%). These checks, and any counts of repeated searches, are from calculations in our DFT code, another code. The quickest 26 of 28 steps that were searched afresh in both codes had the same sort of outcome, though in one a search found only a part of the path. Their r²SCAN+rVV10 barriers and other energies differed by a mean 0.018 eV (under 2%), and by at most 0.05 eV but for two reaction energies (0.13 and 0.28 eV), whose searches probably found different products. The other 2 weren't compared. RPBE has no dispersion term, so can put a state that dispersion binds, as it does a large adsorbed molecule, far too high. The methods' agreement is therefore also counted without it. A value “on a cluster” is a hybrid's on the slab, corrected to the named method on a cluster that is cut from it, and so isn't independent of that hybrid's."], "members": [{"member": "H₂O", "note": "Its own record lists a doubt.", "r²SCAN+rVV10": -0.47, "CCSD(T) on a cluster": -0.43, "HSE06-D3(BJ)": -0.47, "rev-vdW-DF2": -0.44, "RPBE": -0.1, "ωB97M-V on a cluster": -0.45}, {"member": "none", "note": "Its own record lists a doubt.", "r²SCAN+rVV10": -0.1, "CCSD(T) on a cluster": -0.1, "HSE06-D3(BJ)": -0.12, "rev-vdW-DF2": -0.1, "RPBE": 0.02, "ωB97M-V on a cluster": -0.11}], "agreement": {"margin": 0.03, "all methods but CCSD(T) on a cluster and RPBE and ωB97M-V on a cluster": {"on_each_member's_sign": {"agree": 2, "disagree": 0}, "on_each_pair's_order": {"agree": 1, "disagree": 0}}, "all methods": {"on_each_member's_sign": {"agree": 1, "disagree": 0, "too_close_to_tell": 1}, "on_each_pair's_order": {"agree": 1, "disagree": 0}}, "HSE06-D3(BJ) against r²SCAN+rVV10": {"on_each_member's_sign": {"agree": 2, "disagree": 0}, "on_each_pair's_order": {"agree": 1, "disagree": 0}, "mean_difference": -0.01, "mean_absolute_difference_as_percent_of_the_mean_size": 3.5, "mean_absolute_difference_in_changes_between_members_as_percent_of_their_mean_size": 5.4}, "rev-vdW-DF2 against r²SCAN+rVV10": {"on_each_member's_sign": {"agree": 2, "disagree": 0}, "on_each_pair's_order": {"agree": 1, "disagree": 0}, "mean_difference": 0.015, "mean_absolute_difference_as_percent_of_the_mean_size": 5.3, "mean_absolute_difference_in_changes_between_members_as_percent_of_their_mean_size": 8.1}, "CCSD(T) on a cluster against r²SCAN+rVV10": {"on_each_member's_sign": {"agree": 2, "disagree": 0}, "on_each_pair's_order": {"agree": 1, "disagree": 0}, "mean_difference": 0.02, "mean_absolute_difference_as_percent_of_the_mean_size": 7.0, "mean_absolute_difference_in_changes_between_members_as_percent_of_their_mean_size": 10.8}, "RPBE against r²SCAN+rVV10": {"on_each_member's_sign": {"agree": 1, "disagree": 0, "too_close_to_tell": 1}, "on_each_pair's_order": {"agree": 1, "disagree": 0}, "mean_difference": 0.245, "mean_absolute_difference_as_percent_of_the_mean_size": 86.0, "mean_absolute_difference_in_changes_between_members_as_percent_of_their_mean_size": 67.6}, "ωB97M-V on a cluster against r²SCAN+rVV10": {"on_each_member's_sign": {"agree": 2, "disagree": 0}, "on_each_pair's_order": {"agree": 1, "disagree": 0}, "mean_difference": 0.005, "mean_absolute_difference_as_percent_of_the_mean_size": 5.3, "mean_absolute_difference_in_changes_between_members_as_percent_of_their_mean_size": 8.1}}}, {"quantity": "the reaction energy, in eV", "methods_and_checks": ["Plane-wave PAW DFT on slabs in VASP 6.6.1, with no zero-point terms. A learned potential proposed the structures, r²SCAN+rVV10 converged them, and any other method is a single point on those. Where 17 saddles from the same search were set against experiments, mostly for small molecules on silicon and metals, r²SCAN+rVV10's energy from the gas was off by 0.38 eV on average (70% of their mean size), and too low in 16. Against seven measured activation energies of eliminations from silanes, halodisilanes and germanes in the gas, r²SCAN+rVV10 with zero-point terms was off by 0.18 eV on average (8%), and missed our mark on the changes between like reactions (0.28 eV off, or about 100% of their mean size). On those molecules ωB97M-V (7%) and CCSD(T) (5%) met our marks. The highest step of one atom's removal didn't predict the measured activation energies of eight whole etches of Si and SiO₂, and missed our mark. Three of those, all by halogens or their atoms, had a stage for which no path to a stable product was found, and the other five were off by 0.8 eV on average (about 80%). These checks, and any counts of repeated searches, are from calculations in our DFT code, another code. The quickest 26 of 28 steps that were searched afresh in both codes had the same sort of outcome, though in one a search found only a part of the path. Their r²SCAN+rVV10 barriers and other energies differed by a mean 0.018 eV (under 2%), and by at most 0.05 eV but for two reaction energies (0.13 and 0.28 eV), whose searches probably found different products. The other 2 weren't compared. RPBE has no dispersion term, so can put a state that dispersion binds, as it does a large adsorbed molecule, far too high. The methods' agreement is therefore also counted without it. A value “on a cluster” is a hybrid's on the slab, corrected to the named method on a cluster that is cut from it, and so isn't independent of that hybrid's. A relay comes back unchanged, so it can't change this energy. Any differences here only show which forms of the surface and the product each case's search found."], "members": [{"member": "H₂O", "note": "Its own record lists a doubt.", "r²SCAN+rVV10": -0.97, "CCSD(T) on a cluster": -0.9, "HSE06-D3(BJ)": -0.81, "rev-vdW-DF2": -0.88, "RPBE": -0.61, "ωB97M-V on a cluster": -0.9}, {"member": "none", "note": "Its own record lists a doubt.", "r²SCAN+rVV10": -0.97, "CCSD(T) on a cluster": -0.9, "HSE06-D3(BJ)": -0.81, "rev-vdW-DF2": -0.88, "RPBE": -0.61, "ωB97M-V on a cluster": -0.9}], "agreement": {"margin": 0.03, "all methods but CCSD(T) on a cluster and RPBE and ωB97M-V on a cluster": {"on_each_member's_sign": {"agree": 2, "disagree": 0}, "on_each_pair's_order": {"agree": 0, "disagree": 0, "too_close_to_tell": 1}}, "all methods": {"on_each_member's_sign": {"agree": 2, "disagree": 0}, "on_each_pair's_order": {"agree": 0, "disagree": 0, "too_close_to_tell": 1}}, "HSE06-D3(BJ) against r²SCAN+rVV10": {"on_each_member's_sign": {"agree": 2, "disagree": 0}, "on_each_pair's_order": {"agree": 0, "disagree": 0, "too_close_to_tell": 1}, "mean_difference": 0.16, "mean_absolute_difference_as_percent_of_the_mean_size": 16.5, "mean_absolute_difference_in_changes_between_members_as_percent_of_their_mean_size": null}, "rev-vdW-DF2 against r²SCAN+rVV10": {"on_each_member's_sign": {"agree": 2, "disagree": 0}, "on_each_pair's_order": {"agree": 0, "disagree": 0, "too_close_to_tell": 1}, "mean_difference": 0.09, "mean_absolute_difference_as_percent_of_the_mean_size": 9.3, "mean_absolute_difference_in_changes_between_members_as_percent_of_their_mean_size": null}, "CCSD(T) on a cluster against r²SCAN+rVV10": {"on_each_member's_sign": {"agree": 2, "disagree": 0}, "on_each_pair's_order": {"agree": 0, "disagree": 0, "too_close_to_tell": 1}, "mean_difference": 0.07, "mean_absolute_difference_as_percent_of_the_mean_size": 7.2, "mean_absolute_difference_in_changes_between_members_as_percent_of_their_mean_size": null}, "RPBE against r²SCAN+rVV10": {"on_each_member's_sign": {"agree": 2, "disagree": 0}, "on_each_pair's_order": {"agree": 0, "disagree": 0, "too_close_to_tell": 1}, "mean_difference": 0.36, "mean_absolute_difference_as_percent_of_the_mean_size": 37.1, "mean_absolute_difference_in_changes_between_members_as_percent_of_their_mean_size": null}, "ωB97M-V on a cluster against r²SCAN+rVV10": {"on_each_member's_sign": {"agree": 2, "disagree": 0}, "on_each_pair's_order": {"agree": 0, "disagree": 0, "too_close_to_tell": 1}, "mean_difference": 0.07, "mean_absolute_difference_as_percent_of_the_mean_size": 7.2, "mean_absolute_difference_in_changes_between_members_as_percent_of_their_mean_size": null}}}]}